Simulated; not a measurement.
{"title": "On LaF₃(0001), B(OCH₃)₃ hands one OCH₃ to one La atom, and leaves with one of the surface's halogen atoms", "sort": "barrier of a ligand exchange", "process": "A model of a step in thermal atomic layer etching. Materials and reagents are varied systematically, so this pair needn't be a known or workable etch.", "equation": "F* + B(OCH₃)₃ → OCH₃* + BF(OCH₃)₂", "notation": "A star marks what is bound to the surface. Each gas is the one written molecule, though some would condense or form dimers, as those of Al and Ga do strongly.", "surface": "LaF₃(0001). The reacting atom is one of the top La atoms, chosen for its low coordination. It starts with 9 F as neighbours, of which no F is terminal. Only paths that hand the ligand to that atom were searched.", "series": [{"series": "On fluorides and fluorinated surfaces, B(OCH₃)₃ hands one OCH₃ to a metal atom, and leaves with one of the surface's halogen atoms", "what_changes": "the surface", "here": "LaF₃(0001)"}, {"series": "On LaF₃(0001), a reagent hands one OCH₃ to one La atom, and leaves with one of the surface's halogen atoms", "what_changes": "the reagent", "here": "B(OCH₃)₃"}, {"series": "On LaF₃(0001), BL₃ hands one L to one La atom, and leaves with one of the surface's halogen atoms", "what_changes": "the ligand L", "here": "OCH₃"}], "method": {"slab": "The slab was cut from the crystal, at r²SCAN+rVV10's lattice, as a stoichiometric and nonpolar one whose ending the learned potential PET-MAD chose. Both its sides were relaxed in r²SCAN+rVV10 before its lowest atoms were held. For this record DFT relaxed all but the 24 held atoms of the slab's 108 (La₂₇F₈₁), in a periodic cell of 12.39 by 12.39 Å at 60° (1.33 nm²) that is 27.5 Å high.", "dft": "Plane-wave PAW DFT, with a cutoff of 570 eV (around which the plane waves fade out), the Γ point alone, Gaussian smearing of 0.02 eV and a dipole correction. Each gas is one molecule in a box, at the same cutoff. Structures were converged on r²SCAN+rVV10's own forces, to 0.03 eV/Å unless a doubt says otherwise, by our optimiser, in which a learned potential only chooses the next point. Each energy is then a single point with a search for lower electronic states, magnetic ones included. The values in HSE06-D3(BJ), rev-vdW-DF2, RPBE and ωB97M-V are such single points on r²SCAN+rVV10's structures, and not those methods' own minima or saddles. RPBE has no dispersion term, so can put a state that dispersion binds, as it does a large adsorbed molecule, far too high.", "search": "Paths were searched with the potential PET-MAD (PET-MAD-S 1.6, learned from r²SCAN without spin), with D3(BJ) added. From 48 choices of reacting atoms it relaxed 203 poses with the bonds half made, tried to climb from 35 of them to saddles, and drove the bonds from 20 other starts, and found 21 paths, repeats included. The choices were of these sorts: B goes to a bridging F of the same La atom; B goes to a bridging F that isn't bonded to that La atom. 5 of the lowest paths were then tried in DFT. The record gives one that runs downhill from the gas if there is one, and otherwise the lowest, preferring those without side reactions. Each saddle has a negative curvature in DFT, and was followed down on both sides. A lower path, or another reaction altogether, may exist. Where a path's products lie above its saddle, it was ranked mostly by their energy in the potential. The chosen path began with the reagent's centre already on the anion, so DFT also sought the way there, by drawing that bond apart. The potential also searched for deeper bound states, from about 30 starts in which the ligand had already passed. In r²SCAN+rVV10, none had a rise to the products over 0.1 eV above the path's largest.", "zero_point_terms": "They are harmonic, from the vibrations of 20 atoms at and around the reacting bonds, with all the others held.", "warnings": "The optimiser's points go through the program's interface for dynamics, which can warn of a trajectory's energy whenever the search jumps to an unrelated structure. A real change of electronic state at a given structure shows against its single point, and is then listed as a doubt."}, "known_errors": ["This sort missed our check against the temperatures at which chlorosilanes begin to exchange Cl for F on fluoride powders, which tests only an order. Over 14 cases, the path's highest point over the free reagent in r²SCAN+rVV10 put 16 of 22 like pairs (73%) in the measured order, where the mark was 75% and chance gives 50%. No other reagent or sort of surface was tested. Si(CH₃)₄, which doesn't react, lay above SiCl₄ on 5 of the 5 fluorides that have both values, where the mark was 5 of 6. No single step's measured barrier was found.", "A search with twice the effort and another seed led DFT to a highest saddle or a product over 0.1 eV lower in 8 of 28 repeated cases (by up to 1.19 eV), and to another sort of outcome in 3. On bare oxides alone, it found a lower one in 4 of 7. A finer k-mesh changed 14 cases' energies by 0.003 eV on average (0.4% of their mean size), and by at most 0.01.", "Molecules and crystals passed our check of the changes between like cases, against measured or tabulated enthalpies, which include the vibrations that these energies lack. r²SCAN+rVV10's mean errors, with their shares of the enthalpies' mean size, were 0.17 eV (5%) for 19 sublimations of halides, 0.10 eV (9%) for 13 gaseous dimers and adducts, 0.31 eV (33%) for 9 gas reactions that each exchange two to four F for Cl (half of it from InF₃ alone) and 0.33 eV (35%) for 4 reactions that form gaseous acetylacetonates. In the first two groups its values mostly lie above the enthalpies. On r²SCAN+rVV10's structures the four shares were 4, 8, 50 and 52% in HSE06-D3(BJ); 11, 10, 39 and 46% in rev-vdW-DF2; 43, 42, 41 and 53% in RPBE; 4, 5, 35 and 24% in ωB97M-V.", "Energies are electronic ones, extrapolated to no smearing, with no zero-point, thermal or entropy terms and no spin–orbit coupling. They hold for this slab and coverage, and the slab's size wasn't varied for this case."], "doubts": ["Some of these results are doubtful; see the notes after them."], "reacting_bonds": {"site_and_mechanism": "B goes to a bridging F that isn't bonded to that La atom", "bonds_to_form": ["O115–La27", "B109–F97"], "bonds_to_break": ["B109–O115"], "bonds_free_to_break_or_stay": ["F97–La5", "F97–La22"]}, "outcome": "One saddle was found on the path. The step's largest rise is from the adsorbed complex to the products apart.", "values": [{"quantity": "barrier, for a later part of the step", "definition": "The energy of the saddle less that of the adsorbed complex. The path itself starts 0.25 eV above the latter, and no barrier between those two was calculated.", "eV": {"r²SCAN+rVV10": 1.2, "HSE06-D3(BJ)": 1.25, "rev-vdW-DF2": 1.12, "RPBE": 1.08, "ωB97M-V": 1.21}, "agreement": "The slab's 4 methods with dispersion span 0.13 eV, or 11% of r²SCAN+rVV10's value.", "zero_point_term_to_add_eV": {"r²SCAN+rVV10": -0.01}}, {"quantity": "saddle's energy from the gas, for a later part of the step", "definition": "The energy of the saddle less that of the reactants apart. It's negative where the saddle lies below the gas's level.", "eV": {"r²SCAN+rVV10": -0.03, "HSE06-D3(BJ)": 0.03, "rev-vdW-DF2": 0.16, "RPBE": 1.39, "ωB97M-V": -0.07}, "agreement": "The slab's 4 methods with dispersion disagree on the sign, and span 0.23 eV.", "zero_point_term_to_add_eV": {"r²SCAN+rVV10": 0.04}}, {"quantity": "reverse barrier, for a part of the step", "definition": "The energy of the saddle less that of the path's end.", "eV": {"r²SCAN+rVV10": 0.73, "HSE06-D3(BJ)": 0.87, "rev-vdW-DF2": 0.73, "RPBE": 0.89, "ωB97M-V": 0.74}, "agreement": "The slab's 4 methods with dispersion span 0.14 eV, or 19% of r²SCAN+rVV10's value.", "zero_point_term_to_add_eV": {"r²SCAN+rVV10": 0.03}}, {"quantity": "largest rise", "definition": "Each method's own largest rise from one state to a later one, between the reactants and the products, among the states that it calculated. In r²SCAN+rVV10 it's from the adsorbed complex to the products apart.", "eV": {"r²SCAN+rVV10": 1.64, "HSE06-D3(BJ)": 1.58, "rev-vdW-DF2": 1.35, "RPBE": 1.39, "ωB97M-V": 1.7}, "agreement": "The slab's 4 methods with dispersion span 0.35 eV, or 21% of r²SCAN+rVV10's value.", "zero_point_term_to_add_eV": {"r²SCAN+rVV10": -0.08}}, {"quantity": "adsorption energy", "definition": "The energy of the adsorbed complex less that of the reactants apart. It's negative where the gas binds. That state is a chemically bound adduct, with B109–F98 formed. Only places near the reacting sites were searched.", "eV": {"r²SCAN+rVV10": -1.22, "HSE06-D3(BJ)": -1.23, "rev-vdW-DF2": -0.96, "RPBE": 0.31, "ωB97M-V": -1.28}, "agreement": "The slab's 4 methods with dispersion agree on the sign, and span 0.32 eV, or 26% of r²SCAN+rVV10's value. RPBE, without dispersion, has the opposite sign to r²SCAN+rVV10.", "zero_point_term_to_add_eV": {"r²SCAN+rVV10": 0.04}}, {"quantity": "reaction energy", "definition": "The energy of the products apart less that of the reactants apart. It's negative where the step releases energy. The surface after was relaxed from this path's end, and may not be in its lowest form.", "eV": {"r²SCAN+rVV10": 0.42, "HSE06-D3(BJ)": 0.36, "rev-vdW-DF2": 0.39, "RPBE": 0.53, "ωB97M-V": 0.42}, "agreement": "The slab's 4 methods with dispersion agree on the sign, and span 0.06 eV, or 14% of r²SCAN+rVV10's value. RPBE, without dispersion, has the same sign as r²SCAN+rVV10.", "zero_point_term_to_add_eV": {"r²SCAN+rVV10": -0.03}}, {"quantity": "reaction energy before anything leaves", "definition": "The energy of the path's end less that of the reactants apart.", "eV": {"r²SCAN+rVV10": -0.76, "HSE06-D3(BJ)": -0.85, "rev-vdW-DF2": -0.57, "RPBE": 0.5, "ωB97M-V": -0.81}, "agreement": "The slab's 4 methods with dispersion agree on the sign, and span 0.28 eV, or 37% of r²SCAN+rVV10's value. RPBE, without dispersion, has the opposite sign to r²SCAN+rVV10.", "zero_point_term_to_add_eV": {"r²SCAN+rVV10": 0.01}}, {"quantity": "desorption energy of what leaves", "definition": "The energy of the products apart less that of the path's end. It includes the surface's relaxation afterwards, and no barrier to it was searched for.", "eV": {"r²SCAN+rVV10": 1.18, "HSE06-D3(BJ)": 1.2, "rev-vdW-DF2": 0.96, "RPBE": 0.02, "ωB97M-V": 1.23}, "agreement": "The slab's 4 methods with dispersion agree on the sign, and span 0.27 eV, or 23% of r²SCAN+rVV10's value.", "zero_point_term_to_add_eV": {"r²SCAN+rVV10": -0.04}}], "rate_constants": {"about": "log₁₀ of rates in s⁻¹ over one saddle at one site, by harmonic transition-state theory. Each takes its method's energies, and r²SCAN+rVV10's quantum vibrations of the atoms that the zero-point terms cover, with those under 50 cm⁻¹ raised to that. The spread is that of the methods with dispersion. It isn't the whole error, since tunnelling, other paths, anharmonic motion and the other atoms' entropy are left out. None is given where a barrier is too low for the theory, or from a molecule that the method binds by under 3kT. They haven't been checked against measurements, and aren't rates of growth or etching.", "tables": [{"of": "From the gas over the saddle. It's for a free site and an ideal gas at 1 Torr, and holds while adsorbed molecules mostly desorb again. None is given where they would mostly fill the site. The products lie above this saddle, so the whole step can be far slower. That saddle is only a later part's, and an earlier one may lie higher.", "rates": [{"celsius": 150, "log10_per_second": {"r²SCAN+rVV10": -1.5, "HSE06-D3(BJ)": -2.1, "rev-vdW-DF2": -3.7, "RPBE": -18.4, "ωB97M-V": null}}, {"celsius": 250, "log10_per_second": {"r²SCAN+rVV10": -1.4, "HSE06-D3(BJ)": -1.9, "rev-vdW-DF2": -3.2, "RPBE": -15.0, "ωB97M-V": -1.0}, "spread_in_decades": 2.2}, {"celsius": 350, "log10_per_second": {"r²SCAN+rVV10": -1.3, "HSE06-D3(BJ)": -1.7, "rev-vdW-DF2": -2.8, "RPBE": -12.8, "ωB97M-V": -1.0}, "spread_in_decades": 1.8}]}, {"of": "From the adsorbed complex over the saddle. The molecule can desorb instead, so this doesn't rank gases by how readily they react. The products lie above this saddle, so the whole step can be far slower. That saddle is only a later part's, and an earlier one may lie higher.", "rates": [{"celsius": 150, "log10_per_second": {"r²SCAN+rVV10": -1.4, "HSE06-D3(BJ)": -2.0, "rev-vdW-DF2": -0.4, "RPBE": null, "ωB97M-V": -1.5}, "spread_in_decades": 1.6}, {"celsius": 250, "log10_per_second": {"r²SCAN+rVV10": 1.4, "HSE06-D3(BJ)": 0.9, "rev-vdW-DF2": 2.1, "RPBE": null, "ωB97M-V": 1.3}, "spread_in_decades": 1.2}, {"celsius": 350, "log10_per_second": {"r²SCAN+rVV10": 3.3, "HSE06-D3(BJ)": 2.8, "rev-vdW-DF2": 3.9, "RPBE": null, "ωB97M-V": 3.1}, "spread_in_decades": 1.1}]}, {"of": "Backwards from the path's end over the saddle. The molecule can desorb instead, so this doesn't rank gases by how readily they react. That saddle is only a later part's, and an earlier one may lie higher.", "rates": [{"celsius": 150, "log10_per_second": {"r²SCAN+rVV10": 3.2, "HSE06-D3(BJ)": 1.5, "rev-vdW-DF2": 3.3, "RPBE": null, "ωB97M-V": 3.1}, "spread_in_decades": 1.8}, {"celsius": 250, "log10_per_second": {"r²SCAN+rVV10": 5.0, "HSE06-D3(BJ)": 3.6, "rev-vdW-DF2": 5.0, "RPBE": null, "ωB97M-V": 4.8}, "spread_in_decades": 1.4}, {"celsius": 350, "log10_per_second": {"r²SCAN+rVV10": 6.2, "HSE06-D3(BJ)": 5.0, "rev-vdW-DF2": 6.2, "RPBE": null, "ωB97M-V": 6.0}, "spread_in_decades": 1.2}]}]}, "notes": ["The potential also found a route to the products apart with no saddle, whose top it puts at +0.3 eV, so the gas may be able to leave without crossing this one."], "states": {"about": "All of these are r²SCAN+rVV10's, unless a key names another method. An atom's number is its place in the cell, and a bonded neighbour is any atom within about 1.3 times the sum of the covalent radii, which at a saddle can be a mere contact. Energies count from the surface before the step, with any arriving gas far away. An imaginary wavenumber is from DFT's curvature along a direction that the optimiser's model gave, so its size is a lower limit. Stiff vibrations are the harmonic ones above 1300 cm⁻¹, of the atoms around the reacting bonds alone. A slab's gap and edges are those of the whole thin slab at its k-points, surface states and underside included, so they aren't the material's own. Where a molecule has no bound empty level, its LUMO is a state of its box. The dipole is the whole cell's, and is positive where its positive end is on top.", "in_order": [{"state": "the surface before the step", "is": "a minimum", "lengths_Å": {"F97–La5": 2.42, "F97–La22": 2.37}, "bonded_neighbours_Å": {"La5": "9 F at 2.37 to 2.97", "La22": "9 F at 2.37 to 2.97", "La27": "9 F at 2.37 to 2.97", "F97": "La22 2.37, La5 2.42"}, "bader_charges_e": {"La5": 2.39, "La22": 2.39, "La27": 2.39, "F97": -0.79}, "gap_eV": {"r²SCAN+rVV10": 6.93, "HSE06-D3(BJ)": 9.03}, "band_edges_from_the_vacuum_eV": {"r²SCAN+rVV10": {"highest_filled": -8.97, "lowest_empty": -2.04}, "HSE06-D3(BJ)": {"highest_filled": -10.03, "lowest_empty": -1.0}}, "dipole_e_Å": 0.01}, {"state": "the arriving gas", "is": "a molecule of BC₃H₉O₃", "lengths_Å": {"B109–O115": 1.36}, "bonded_neighbours_Å": {"B109": "O115 1.36, O110 1.36, O120 1.36", "O115": "B109 1.36, C116 1.42"}, "bader_charges_e": {"B109": 2.41, "O115": -1.39}, "homo_lumo_gap_eV": {"r²SCAN+rVV10": 6.81, "HSE06-D3(BJ)": 7.36}}, {"state": "the adsorbed complex", "is": "a minimum off the path, the lowest that was found with the gas whole, which may lie at another site", "energy_eV": -1.22, "lengths_Å": {"B109–O115": 1.45, "B109–F98": 1.54, "O120–La27": 2.55}, "bonded_neighbours_Å": {"La27": "8 F at 2.44 to 2.64, O120 2.55", "F98": "B109 1.54, La7 2.52, La27 2.64", "B109": "O110 1.39, O115 1.45, O120 1.47, F98 1.54", "O115": "C116 1.43, B109 1.45, La19 2.56", "O120": "C121 1.42, B109 1.47, La27 2.55"}, "bader_charges_e": {"La27": 2.39, "F98": -0.84, "B109": 2.46, "O115": -1.38, "O120": -1.38, "sum over the atoms from the gas": 0.07}, "gap_eV": {"r²SCAN+rVV10": 4.91, "HSE06-D3(BJ)": 6.74}, "dipole_e_Å": 0.21, "other_bonds_since_the_reactants": "La19–O115, La27–O120 and F98–B109 formed"}, {"state": "the path's start", "is": "a minimum", "energy_eV": -0.97, "lengths_Å": {"O115–La27": 2.56, "B109–F97": 1.5, "B109–O115": 1.46, "F97–La5": 3.73, "F97–La22": 2.37}, "other_bonds_since_the_reactants": "La3–F94, La5–O110, La5–C111, La14–F96 and La15–F99 formed, and La22–F96 parted"}, {"state": "the saddle", "is": "a saddle", "energy_eV": -0.03, "lengths_Å": {"O115–La27": 2.59, "B109–F97": 1.35, "B109–O115": 2.45, "F97–La5": 3.65, "F97–La22": 2.87}, "angles_deg": {"B109–O115–La27": 133, "O115–B109–F97": 84, "La5–F97–B109": 77, "La22–F97–B109": 119}, "imaginary_wavenumber_per_cm": 52, "bonded_neighbours_Å": {"La5": "8 F at 2.39 to 2.61, O110 2.65", "La22": "9 F at 2.41 to 2.87, O115 2.52", "La27": "8 F at 2.39 to 2.65, O115 2.59", "F97": "B109 1.35, La22 2.87", "B109": "O120 1.35, O110 1.37, F97 1.35", "O115": "C116 1.41, La22 2.52, La27 2.59"}, "bader_charges_e": {"La5": 2.39, "La22": 2.38, "La27": 2.38, "F97": -0.87, "B109": 2.44, "O115": -1.23}, "gap_eV": {"r²SCAN+rVV10": 4.83, "HSE06-D3(BJ)": 6.37}, "dipole_e_Å": 0.61, "other_bonds_since_the_reactants": "La3–F94, La5–O110, La14–F96 and La15–F99 formed, and La22–F96 parted"}, {"state": "the path's end", "is": "a minimum", "energy_eV": -0.76, "lengths_Å": {"O115–La27": 2.58, "B109–F97": 1.45, "B109–O115": 4.56, "F97–La5": 3.39, "F97–La22": 4.6}, "bonded_neighbours_Å": {"La5": "F29 2.41, F86 2.42, F72 2.42, F83 2.47, F60 2.47, F36 2.48, F33 2.57, O110 2.51", "La22": "O115 2.39, 8 F at 2.41 to 3.01, C116 3.08", "La27": "8 F at 2.40 to 2.65, O115 2.58", "F97": "B109 1.45, La3 2.50", "B109": "O120 1.39, O110 1.46, F97 1.45, F91 1.46", "O115": "C116 1.41, La22 2.39, La27 2.58"}, "bader_charges_e": {"La5": 2.39, "La22": 2.35, "La27": 2.38, "F97": -0.85, "B109": 2.48, "O115": -1.24}, "gap_eV": {"r²SCAN+rVV10": 4.85, "HSE06-D3(BJ)": 6.71}, "dipole_e_Å": 0.17, "other_bonds_since_the_reactants": "La3–F94, La3–F97, La5–O110, La7–F91, La14–F96, La15–F99, La22–F95, La22–O115 and 2 more formed, and La3–F91, La5–F91 and La22–F96 parted"}, {"state": "the surface after the step", "is": "a minimum", "lengths_Å": {"O115–La27": 2.6}, "stiff_vibrations_per_cm": [1480, 1484, 1507, 2890, 2980, 3023], "bonded_neighbours_Å": {"La5": "8 F at 2.42 to 2.55, O115 2.86", "La22": "8 F at 2.42 to 2.91, O115 2.46, C116 3.20", "La27": "8 F at 2.35 to 2.96, O115 2.60", "O115": "C116 1.41, La22 2.46, La27 2.60, La5 2.86"}, "bader_charges_e": {"La5": 2.39, "La22": 2.37, "La27": 2.37, "O115": -1.24}, "gap_eV": {"r²SCAN+rVV10": 5.24, "HSE06-D3(BJ)": 6.89}, "band_edges_from_the_vacuum_eV": {"r²SCAN+rVV10": {"highest_filled": -7.0, "lowest_empty": -1.76}, "HSE06-D3(BJ)": {"highest_filled": -7.8, "lowest_empty": -0.9}}, "dipole_e_Å": 0.22, "other_bonds_since_the_reactants": "La3–F94, La5–F93, La5–O115, La7–F91, La14–F96, La15–F99, La16–F92, La19–F98 and 3 more formed, and La7–F98, La14–F92, La15–F93, La16–F95, La19–F94, La22–F96 and La27–F99 parted"}, {"state": "the leaving gas", "is": "a molecule of BC₂H₆O₂F", "lengths_Å": {"B109–F97": 1.34}, "bonded_neighbours_Å": {"F97": "B109 1.34", "B109": "F97 1.34, O110 1.35, O120 1.36"}, "bader_charges_e": {"F97": -0.85, "B109": 2.44}, "homo_lumo_gap_eV": {"r²SCAN+rVV10": 7.12, "HSE06-D3(BJ)": 7.66}}]}, "structures": {"about": "Positions in Å of the reacting groups and the atoms that hold them, with the vacuum along +z. The minima and saddles are r²SCAN+rVV10's. The slab is periodic in its plane, so two bonded atoms may be printed a cell apart.", "the path's start": "La3 4.07 9.56 14.56; La5 2.10 6.14 14.52; La22 6.31 6.00 14.41; La27 4.00 2.35 14.57; F91 2.47 8.18 15.75; F97 5.22 5.38 16.43; B109 4.14 4.76 17.28; O110 2.96 5.47 16.78; C111 1.79 5.26 17.56; H112 1.91 5.72 18.55; H113 0.93 5.72 17.07; H114 1.58 4.19 17.67; O115 4.09 3.35 16.92; C116 4.34 2.38 17.95; H117 4.06 1.40 17.56; H118 5.39 2.37 18.23; H119 3.74 2.61 18.83; O120 4.43 4.95 18.63; C121 4.64 6.28 19.06; H122 4.51 6.32 20.14; H123 5.66 6.61 18.82; H124 3.94 6.98 18.59", "the saddle": "La3 4.16 9.57 14.56; La5 2.08 6.19 14.46; La22 6.25 5.77 14.48; La27 4.05 2.43 14.52; F91 2.50 8.18 15.70; F97 4.84 6.80 16.76; B109 4.03 5.98 17.47; O110 2.78 5.72 16.97; C111 1.90 4.90 17.77; H112 1.81 5.33 18.76; H113 0.94 4.88 17.27; H114 2.30 3.89 17.84; O115 5.05 4.23 16.09; C116 5.93 3.74 17.07; H117 6.51 2.88 16.72; H118 6.66 4.50 17.39; H119 5.39 3.41 17.97; O120 4.34 5.64 18.74; C121 5.53 6.09 19.38; H122 5.24 6.68 20.26; H123 6.10 5.22 19.71; H124 6.14 6.70 18.72", "the path's end": "La3 4.25 9.65 14.54; La5 2.12 6.01 14.46; La22 6.27 5.82 14.45; La27 4.05 2.45 14.49; F91 0.88 8.75 16.72; F97 3.15 8.53 16.48; B109 2.03 8.03 17.26; O110 1.91 6.63 16.89; C111 1.19 5.79 17.80; H112 0.16 6.14 17.90; H113 1.18 4.78 17.40; H114 1.68 5.81 18.77; O115 4.65 4.62 15.73; C116 4.96 4.90 17.08; H117 5.29 4.01 17.62; H118 5.80 5.63 17.16; H119 4.12 5.35 17.61; O120 2.18 8.22 18.63; C121 2.32 9.55 19.09; H122 2.46 9.51 20.17; H123 3.19 10.04 18.64; H124 1.43 10.14 18.87"}, "notes_on_the_results": {"doubts": ["By the surface after the step, La3–F94 formed, and La14–F92 parted too. The equation doesn't show that, and the energies include it.", "The bond B109–F97 is already made at the path's start, so the reagent is chemically bound there. No saddle was located for that bond's forming, and in like steps that saddle is often the higher one.", "DFT also converged a saddle 0.87 eV lower, on a proposed path that it didn't follow. That may belong to only a part of the step or lead to a poorer product, or the barrier may be that much lower."]}, "run_times": ["search for a molecule's low forms with the learned potential OrbMol-v2, 2 runs (12 to 16 atoms): 14 to 39 s each on 8 vCPUs (Intel Xeon).", "search for the step's paths with the learned potential PET-MAD and D3(BJ) (124 atoms): 7,089 s on 16 vCPUs (AMD EPYC).", "r²SCAN+rVV10 relaxation, with the learned potential PET-MAD choosing the steps, 11 runs (108 to 124 atoms): 36 to 367 s each on 16 vCPUs (AMD EPYC, AMD EPYC 9755, Intel Xeon, Intel Xeon 6975P-C).", "r²SCAN+rVV10 single point, with a search for lower electronic states, 14 runs (108 to 124 atoms): 63 to 269 s each on 16 vCPUs (AMD EPYC, AMD EPYC 9755, Intel Xeon, Intel Xeon 6975P-C, Intel Xeon Platinum 8259CL).", "r²SCAN+rVV10 relaxation of a molecule in the DFT code, with the learned potential PET-MAD choosing the steps, 3 runs (12 to 16 atoms): 22 to 44 s each on 8 vCPUs (AMD EPYC, Intel Xeon).", "r²SCAN+rVV10 single point of a molecule in the DFT code, with a search for lower electronic states, 6 runs (12 to 16 atoms): 39 to 92 s each on 8 vCPUs (AMD EPYC 9755, Intel Xeon).", "r²SCAN+rVV10 search for saddles and their ends in the DFT code, with the learned potential PET-MAD choosing the steps, 2 runs (124 atoms): 1,691 to 3,397 s each on 16 vCPUs (AMD EPYC, Intel Xeon 6975P-C).", "rev-vdW-DF2 single point of a molecule in the DFT code, with a search for lower electronic states, 4 runs (12 to 16 atoms): 23 to 57 s each on 8 vCPUs (AMD EPYC, AMD EPYC 9755, Intel Xeon).", "RPBE single point of a molecule in the DFT code, with a search for lower electronic states, 4 runs (12 to 16 atoms): 19 to 36 s each on 8 vCPUs (AMD EPYC, Intel Xeon).", "HSE06-D3(BJ) single point of a molecule in the DFT code, with a search for lower electronic states, 3 runs (12 to 16 atoms): 11 to 16 s each on one H100.", "ωB97M-V single point of a molecule in the DFT code, with a search for lower electronic states, 3 runs (12 to 16 atoms): 16 to 21 s each on one H100.", "HSE06-D3(BJ) single point of a molecule in the DFT code, with a search for lower electronic states (12 atoms): 30 s on 8 vCPUs (AMD EPYC).", "ωB97M-V single point of a molecule in the DFT code, with a search for lower electronic states (12 atoms): 69 s on 8 vCPUs (AMD EPYC).", "rev-vdW-DF2 single point, with a search for lower electronic states, 3 runs (108 to 112 atoms): 46 to 154 s each on 16 vCPUs (AMD EPYC, Intel Xeon).", "RPBE single point, with a search for lower electronic states, 3 runs (108 to 112 atoms): 44 to 84 s each on 16 vCPUs (AMD EPYC, Intel Xeon).", "HSE06-D3(BJ) single point, with a search for lower electronic states (108 atoms): 15 s on one H200.", "ωB97M-V single point, with a search for lower electronic states, 2 runs (108 atoms): 28 to 36 s each on one H200.", "rev-vdW-DF2 single points on 4 structures in the DFT code, with a search for lower electronic states (124 atoms): 326 s on 16 vCPUs (AMD EPYC).", "RPBE single points on 4 structures in the DFT code, with a search for lower electronic states (124 atoms): 265 s on 16 vCPUs (Intel Xeon 6975P-C).", "HSE06-D3(BJ) single points on 4 structures in the DFT code, with a search for lower electronic states (124 atoms): 75 s on one H100.", "ωB97M-V single points on 4 structures in the DFT code, with a search for lower electronic states (124 atoms): 183 s on one H100.", "r²SCAN+rVV10 force constants by finite differences in the DFT code, 5 runs (108 to 124 atoms): 623 to 2,468 s each on 16 vCPUs (AMD EPYC, AMD EPYC 9755, Intel Xeon, Intel Xeon 6975P-C).", "r²SCAN+rVV10 force constants by finite differences in the DFT code, 2 runs (12 to 16 atoms): 302 to 438 s each on 8 vCPUs (AMD EPYC).", "search for bound states with the learned potential PET-MAD and D3(BJ) (124 atoms): 376 s on 16 vCPUs (Intel Xeon).", "HSE06-D3(BJ) single point, with a search for lower electronic states (108 atoms): 15 s on one H100.", "search for low forms with the learned potential PET-MAD and D3(BJ) (112 atoms): 1,855 s on 16 vCPUs (AMD EPYC).", "HSE06-D3(BJ) single point, with a search for lower electronic states (112 atoms): 334 s on 16 vCPUs (AMD EPYC).", "ωB97M-V single point, with a search for lower electronic states (112 atoms): 4,153 s on 16 vCPUs (Intel Xeon).", "r²SCAN+rVV10 relaxation of a molecule in the DFT code, with the learned potential OrbMol-v2 choosing the steps, 3 runs (12 to 16 atoms): 38 to 59 s each on 16 vCPUs (AMD EPYC, Intel Xeon)."]}